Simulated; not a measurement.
{"formula": "BaSrMgSi2O7", "space_group": "P2_1", "property": "point defect", "of": {"defect": "Sr vacancy"}, "method": {"name": "r²SCAN supercell at one k-point, searched from several starting structures in PBEsol, corrected for its size, and set against HSE06's band edges", "program": "VASP 6.6.1, with our DFT code for the band edges and the permittivity, and pydefect 0.10.1 for the correction"}, "notes": ["Charges from +4 to −2 were calculated, in a supercell of 48 atoms whose images lie 9.6 Å apart. There, at one mean-value k-point, away from Γ, VASP relaxed 62 defect structures with PBEsol, and then, with r²SCAN, the best at each charge that the defect held. A relaxation stops, often at its first step in the second functional, once it is predicted to gain under 4 meV more in the first or 8 meV in the second, and that gain is counted. One that runs out of steps may have up to 50 meV left. The size correction (after Kumagai and Oba) uses a static permittivity of 7.1 to 8.4 by axis.", "Only the nearest neighbours are listed, so longer bonds may be left out.", "The remaining notes are on the crystal's structure and ground state.", "The gap in r²SCAN is typically 20 to 30% too narrow, by our tests."], "caution": "Some of these results are doubtful; see the notes after them.", "values": {"stable_charges": null, "transition_levels": null, "formation_energy_with_fermi_level_at_valence_band_top_eV": null, "formation_energy_with_fermi_level_in_mid_gap_eV": null}, "structure": {"cell": {"a": 5.275, "b": 8.122, "c": 8.126, "beta": 90.91}, "sites": [["Ba", "2a", 0.0131, 0, 0.0881], ["Sr", "2a", 0.0042, 0.6662, 0.4162], ["Mg", "2a", 0.4979, 0.8335, 0.747], ["Si", "2a", 0.4446, 0.4708, 0.6016], ["Si", "2a", 0.4562, 0.1952, 0.8767], ["O", "2a", 0.2397, 0.6911, 0.1273], ["O", "2a", 0.2513, 0.9727, 0.4045], ["O", "2a", 0.2953, 0.4111, 0.4347], ["O", "2a", 0.3109, 0.0274, 0.8189], ["O", "2a", 0.3122, 0.642, 0.6613], ["O", "2a", 0.3357, 0.2551, 0.0503], ["O", "2a", 0.3492, 0.3333, 0.7404]], "relaxed_in": "r²SCAN", "starting_structure": "a calculated one from the Materials Project"}, "ground_state": {"method": "r²SCAN", "program": "our DFT code", "energy_above_hull_meV_per_atom": 1, "magnetic_order": "none"}, "notes_on_the_results": {"notes": ["The band edges are HSE06's, by our DFT code, 6.3 eV apart. Aligned by the mean electrostatic potential, HSE06's valence-band top lies 0.81 eV below r²SCAN's, and its conduction-band bottom 0.27 eV above r²SCAN's, whose gap is 5.22 eV with the supercell's settings. Unless it is said below, a deep level stays put while those edges move, so its depth changes by that edge's shift.", "The defect's levels aren't settled, since at a charge of +2 the whole cell rearranged. Started from the same rearrangement, the perfect supercell gains nothing that matters in PBEsol, so the rearrangement is the defect's own, and reaches too far for this cell.", "The study goes on without counting those runs of the defect, so none of the numbers below is settled. As the Fermi level rises through the gap, the defect's charge goes from +2 to −1, then −2. (+2/−1) isn't settled: at a charge of +1, its electron might trap itself in so polar a crystal, and no distortion that would trap it was calculated. Whatever that state's energy, the charges +2 and 0 cross 0.33 eV above the valence-band top and 5.97 eV below the conduction-band bottom. (−1/−2) lies 2.36 eV above the valence-band top and 3.94 eV below the conduction-band bottom: its hole traps itself on a single O (one with 1 Mg, 1 Si and 1 Sr neighbours). That comes from the closed shell's own orbital, counted from the band edge, which avoids the self-interaction that spreads such a carrier. This level moves with that edge, so HSE06's shift is no part of its depth.", "At a charge of −2, its 8 nearest O (at first 2.54 to 2.83 Å away) move by up to 0.4 Å outwards and 0.1 Å inwards. At a charge of +2, one O atom nearby moves 2.6 Å, into the empty site, and then has 2 O at 1.47 to 1.51 Å. At a charge of −1 the defect has the trapped hole. 79% of its orbital is on one O, with 8% on another O nearby. The first O's bond to Si, of 1.61 Å, lengthens by 0.08 Å, its bond to Mg, of 1.92 Å, lengthens by 0.09 Å, and its bond to Sr, of 2.67 Å, lengthens by 0.27 Å.", "Formation energy, not settled: 1.75 eV with the Fermi level in mid-gap (5.01 eV at the valence-band top and −4.55 eV at the conduction-band bottom), under the conditions of growth that favour the defect most, with a chemical potential, counted from the element at 0 K, of −6.07 eV for Sr, in equilibrium with O₂ gas at 1000 K and 1 bar, solid Sr₂MgSi₂O₇ from the Materials Project and solid SrMgSi₂O₆ from our own calculations. Under the conditions that favour it least, it costs 3.90 eV more. Where the energy is below zero, the defect would form until it had moved the Fermi level. These energies put the crystal 1 meV per atom above its competing phases of other formulas, which is within the functional's error, so it is taken as level with them, which narrows the chemical potentials' range or fixes them.", "At a charge of −1 the defect can capture an electron from the conduction-band bottom, which frees 3.94 eV. Its luminescence isn't settled, since its levels aren't, so these numbers are only for information. The atoms then move, by 2.6 amu^½ Å in mass-weighted distance, and give 1.24 eV to phonons, so the emission peaks at 2.70 eV. Of that relaxation, 0.49 eV is the correction for the cell's size, mostly for the ions' polarisation beyond it. The motion and its forces are only those within the cell. By the forces that set off that motion, the phonons' mean energy is 78 meV, and so the Huang–Rhys factor is 16. That makes the band 0.73 eV wide at half its height in the cold, and 0.77 eV at 300 K. The two states' parabolas cross 1.5 eV up, which is the classical barrier to capture without light. Any error in HSE06's gap passes into these energies.", "At a charge of +4, +2 and 0 at least one starting structure didn't settle, or rearranged the whole cell, and is left out. At a charge of 0 or above, the vacancy's holes can bond the anions around it in many ways. So further starting structures brought those anions together, or moved one towards the empty site. The most promising new structures, if any, were also relaxed in r²SCAN, and count where it finds them clearly lower. A still lower one isn't ruled out.", "These further numbers aren't settled. Another state at a charge of +2 isn't counted, since the whole cell rearranged. A state at a charge of +1 isn't counted, since this method can't put a further, loosely held hole on the same footing as the trapped first one. If they are counted, then by r²SCAN's own states, at +2, +1, 0, −1 and −2, without the trapped one, (+2/0) lies 0.64 eV above the valence-band top, and the metastable (+2/+1) lies 1.13 eV above the valence-band top. A carrier in a wide orbital is counted from its band edge there, and moves with it from r²SCAN to HSE06. The energy of so spread a hole depends on the cell. At its one k-point, the perfect crystal's highest filled level lies 0.14 eV below the valence-band top."], "on_the_method": {"known_error": "This sort of defect wasn't checked systematically, but donors' levels deeper than 0.1 eV were 0.4 eV from measured ones on average, and anion vacancies' 0.6 eV; formation energies were 0.5 eV off for Schottky and Frenkel pairs, nearly all in halides, and a like calculation of neutral oxygen vacancies was 0.8 eV off."}}, "run_times": {"this_property": ["Our DFT code, r²SCAN single point (24 atoms, 24 k-points): 21 s on 4 vCPUs (Intel Xeon).", "Our DFT code, HSE06 single point (24 atoms, 16 k-points): 82 s on 16 vCPUs (Intel Xeon).", "Our DFT code, r²SCAN single point with band energies (24 atoms, 54 k-points, bands at 4 k-points): 32 s on 4 vCPUs (Intel Xeon).", "Our DFT code, r²SCAN DFPT Γ-point phonons, permittivity and Born charges with their ground state (24 atoms, 24 k-points, further k-points of its own for the field's response): 59 s on 16 vCPUs (AMD EPYC).", "pydefect, finite-size charge corrections, 55 runs: 1 to 4 s each on 4 vCPUs, summing to 1.9 min.", "Its runs, timed or not, include those on the perfect crystal, and any on an element, but not those behind its hull of competing phases."]}}